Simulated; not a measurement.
{"formula": "Na7Al(CO3)2(HCO3)2F4", "space_group": "P-1", "property": "dielectric response", "method": {"name": "r²SCAN perturbation theory, at 0 K", "program": "dft"}, "notes": ["Any group that turns in the real crystal, and would add to the static permittivity, is held here in one orientation.", "The indices and the reflectance, at normal incidence, hold well below the gap and above the vibrations, and the polarisability is by Clausius and Mossotti's relation. A single permittivity is a mean over directions, and the single index and the reflectance follow from the mean electronic permittivity. The principal indices are listed lowest first, and the birefringence is their spread.", "Tensors have x along a and y in the plane of a and b, and a Born tensor is that of the atom at its site's listed position, with a row for each direction of the field. An element's sites are numbered in the structure's order.", "The listed frequencies are harmonic, at Γ and transverse, with each degenerate set given once. Stability away from Γ wasn't calculated.", "The remaining notes are on the crystal's structure and ground state.", "The gap in r²SCAN is typically 20 to 30% too narrow, by our tests."], "caution": "Some of these results are doubtful; see the notes after them.", "structure": {"cell": {"a": 6.418, "b": 6.602, "c": 8.791, "alpha": 80.32, "beta": 82.55, "gamma": 61.93}, "sites": [["Na", "1a", 0, 0, 0], ["Na", "1c", 0, 0.5, 0], ["Na", "1d", 0.5, 0, 0], ["Na", "2i", 0.3414, 0.3849, 0.6418], ["Na", "2i", 0.3417, 0.8813, 0.6439], ["Al", "1e", 0.5, 0.5, 0], ["H", "2i", -0.0026, 0.7636, 0.5075], ["C", "2i", 0.1754, 0.1126, 0.2998], ["C", "2i", 0.1845, 0.6119, 0.2851], ["O", "2i", 0.0291, 0.7662, 0.6184], ["O", "2i", 0.0273, 0.2591, 0.6615], ["O", "2i", 0.16, 0.132, 0.1568], ["O", "2i", 0.2164, 0.6082, 0.1354], ["O", "2i", 0.3534, 0.4946, 0.3733], ["O", "2i", 0.3596, 0.9929, 0.3732], ["F", "2i", 0.3596, 0.3921, 0.8916], ["F", "2i", 0.3661, 0.7864, 0.8935]], "relaxed_in": "r²SCAN", "starting_structure": "a measured one from the Crystallography Open Database"}, "values": {"static_permittivity": 5.33, "electronic_permittivity": 2.16, "ionic_permittivity": 3.17, "refractive_index": 1.47, "principal_refractive_indices": [1.388, 1.486, 1.53], "birefringence": 0.142, "reflectance_below_the_gap": 0.036, "electronic_polarisability_Å3_per_formula_unit": 21.5, "static_permittivity_tensor": [[4.99, -0.11, -0.21], [-0.11, 4.66, 0.42], [-0.21, 0.42, 6.34]], "electronic_permittivity_tensor": [[2.09, -0.14, 0.01], [-0.14, 2.06, 0.06], [0.01, 0.06, 2.32]], "born_charges_e": [{"site": "Na1", "mean": 1.1, "tensor": [[1.0, -0.04, 0.1], [-0.04, 1.09, -0.02], [0.21, -0.06, 1.22]]}, {"site": "Na2", "mean": 1.09, "tensor": [[1.1, 0, 0.07], [0.04, 0.97, -0.05], [0.17, -0.14, 1.19]]}, {"site": "Na3", "mean": 1.08, "tensor": [[1.0, 0.08, -0.07], [0.06, 1.11, 0.06], [-0.17, 0.1, 1.12]]}, {"site": "Na4", "mean": 1.1, "tensor": [[1.2, -0.07, 0.08], [-0.1, 1.07, -0.03], [0.07, -0.01, 1.03]]}, {"site": "Na5", "mean": 1.1, "tensor": [[1.18, -0.1, 0.05], [-0.11, 1.09, -0.09], [0.05, -0.06, 1.02]]}, {"site": "Al", "mean": 2.93, "tensor": [[2.76, -0.06, -0.18], [-0.13, 2.77, 0.22], [-0.65, 0.4, 3.27]]}, {"site": "H", "mean": 0.77, "tensor": [[0.25, 0.06, -0.09], [0.19, 0.44, 0.58], [0.29, 0.31, 1.64]]}, {"site": "C1", "mean": 2.0, "tensor": [[1.73, -1.0, 0.24], [-1.04, 1.4, 0.21], [0.07, 0.33, 2.86]]}, {"site": "C2", "mean": 2.01, "tensor": [[1.69, -1.12, -0.04], [-1.21, 1.48, 0.32], [-0.08, 0.38, 2.86]]}, {"site": "O1", "mean": -1.27, "tensor": [[-0.99, 0.42, 0.38], [0.37, -1.06, -0.66], [0.25, -0.56, -1.77]]}, {"site": "O2", "mean": -1.44, "tensor": [[-1.38, 0.6, 0.33], [0.58, -1.35, -0.52], [0.26, -0.53, -1.6]]}, {"site": "O3", "mean": -1.29, "tensor": [[-0.86, 0.08, -0.25], [0.08, -0.84, -0.05], [-0.2, -0.09, -2.18]]}, {"site": "O4", "mean": -1.45, "tensor": [[-0.97, 0.21, 0.22], [0.22, -0.91, -0.38], [0.27, -0.38, -2.46]]}, {"site": "O5", "mean": -1.27, "tensor": [[-1.33, 0.47, -0.4], [0.52, -1.11, 0.29], [-0.41, 0.24, -1.39]]}, {"site": "O6", "mean": -1.27, "tensor": [[-1.45, 0.5, -0.4], [0.54, -1.12, 0.25], [-0.38, 0.22, -1.24]]}, {"site": "F1", "mean": -1.04, "tensor": [[-1.12, -0.1, -0.1], [-0.07, -0.91, -0.12], [-0.05, -0.13, -1.08]]}, {"site": "F2", "mean": -1.04, "tensor": [[-0.88, 0.06, 0.03], [0.07, -1.16, 0.11], [0.08, 0.12, -1.09]]}], "infrared_active_frequencies_cm-1": [63, 107, 113, 121, 127, 140, 145, 151, 164, 174, 179, 185, 194, 210, 218, 223, 230, 238, 240, 252, 255, 263, 271, 277, 296, 311, 333, 344, 368, 417, 420, 593, 603, 666, 684, 709, 739, 828, 860, 1027, 1065, 1088, 1340, 1389, 1472, 1519, 1683, 2653], "permittivity_that_each_adds": [0.03, 0.15, 0.07, 0.0, 0.03, 0.13, 0.08, 0.02, 0.06, 0.14, 0.1, 0.24, 0.1, 0.1, 0.03, 0.03, 0.06, 0.13, 0.18, 0.09, 0.08, 0.02, 0.14, 0.25, 0.02, 0.02, 0.02, 0.05, 0.01, 0.35, 0.01, 0.06, 0.05, 0.01, 0.01, 0.0, 0.0, 0.02, 0.0, 0.01, 0.01, 0.0, 0.14, 0.02, 0.02, 0.02, 0.03, 0.04], "other_optical_frequencies_cm-1": [96, 126, 132, 137, 147, 149, 167, 178, 181, 188, 196, 207, 214, 223, 241, 254, 257, 269, 294, 313, 348, 353, 404, 500, 667, 680, 706, 735, 829, 858, 1032, 1087, 1105, 1326, 1428, 1477, 1550, 1708, 2601], "highest_polar_longitudinal_frequency_cm-1": 2727}, "measured": ["Measured: refractive index 1.479 (barentsite, at 589 nm, middle principal value).", "Measured: refractive index 1.53 (barentsite, at 589 nm, greatest principal value)."], "ground_state": {"method": "r²SCAN", "program": "dft", "energy_above_hull_meV_per_atom": 0, "magnetic_order": "none"}, "notes_on_the_results": {"notes": ["Of the 3.17 that the ions add to the mean permittivity, 0.35 comes from the vibration at 417 cm⁻¹ (kinetic energy 71% Al and 20% F). The lowest vibration that adds 0.1 or more is at 107 cm⁻¹ (44% Na and 41% O), and adds 0.15. The polar vibrations' mean frequency, weighted by what each adds and taken over inverse squares, is 206 cm⁻¹. That leaves out those under 107 cm⁻¹, which together add only 0.03.", "The lowest optical vibration's kinetic energy is 40% Na, 39% O and 14% F, and the highest one's 91% H.", "A proton lies in a short hydrogen bond, which harmonic vibrations describe poorly.", "The structure's symmetry forbids piezoelectricity."], "on_the_method": {"known_error": "In our tests against measurements, in r²SCAN, electronic permittivities of main-group and closed-shell compounds were typically 4% too high (65 crystals), and static ones under 20 were 4% off (85, mostly measured at room temperature), but no tested crystal was molecular or hydrogen-bonded."}}, "run_times": {"this_property": ["r²SCAN DFPT Γ-point phonons, permittivity and Born charges with their ground state (30 atoms, 32 k-points, further k-points of its own for the field's response): 2.4 min on 16 vCPUs (Intel Xeon)."]}}